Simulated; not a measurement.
{"formula": "CoMn2O4", "space_group": "P4_1", "property": "magnetic ground state among collinear orders", "method": {"name": "r²SCAN+U (U = 2.3 eV on Co and 1.7 eV on Mn)", "program": "dft", "known_error": "On oxides and halides with a U in our tests, it told rightly whether a magnet has a net moment or is an antiferromagnet in 158 of 184, missed measured ordered moments by 0.3 μB on average, and gave an order to 10 of 11 that really have none. Its competing phases and elements may have used any of our builds. Put on one zero, their energies agreed within 0.13 meV per atom in nine of ten, but about one magnetic run in fifty ended in another state."}, "notes": ["The moments are spins alone, and a site's is that within a sphere whose radius is about 0.4 of its atom's shortest bond.", "A label such as Mn2 counts that element's sites, in the structure's order.", "In our tests on oxides, the gap in r²SCAN with a U missed measured ones by 0.5 eV on average, and was about as often too wide as too narrow.", "With a U, an order of the d orbitals can distort a crystal far more than it really does."], "caution": "Some of these results are doubtful; see the notes after them.", "values": {"magnetic_order": "ferrimagnetic", "kind_of_order_is_decided_in_this_method": true, "net_moment_μB_per_formula_unit": 5.0, "magnetisation_T": 0.77, "site_moments_μB": {"Co": -2.57, "Mn2": 2.85, "Mn1": 3.96, "O1": -0.07, "O2": -0.07, "O4": -0.05, "O3": -0.06}, "list_of_orders": [{"order": "the ground state's order (spins opposed in none of the Mn2–Mn2 pairs at 2.95 Å, all of the Co–Mn2 pairs at 2.98 Å, all of the Co–Mn1 pairs at 3.45 Å and none of the Mn1–Mn2 pairs at 3.56 Å)", "energy_meV_per_magnetic_atom": -30}, {"order": "spins opposed in half of the Mn2–Mn2 pairs at 2.95 Å, half of the Co–Mn2 pairs at 2.98 Å, half of the Co–Mn1 pairs at 3.45 Å and half of the Mn1–Mn2 pairs at 3.56 Å", "energy_meV_per_magnetic_atom": -14.5}, {"order": "spins opposed in all of the Mn2–Mn2 pairs at 2.95 Å, half of the Co–Mn2 pairs at 2.98 Å, all of the Co–Mn1 pairs at 3.45 Å and half of the Mn1–Mn2 pairs at 3.56 Å", "energy_meV_per_magnetic_atom": -14.5}, {"order": "parallel spins", "energy_meV_per_magnetic_atom": 0}]}, "measured": ["Measured on CoMn2O4 (spinel): saturation moment per atom 0.014 μB (4 K)."], "structure": {"cell": {"a": 6.021, "c": 8.32}, "sites": [["Co", "4a", 0.0009, 0.2503, 0], ["Mn", "4a", 0.2467, 0.7515, 0.1237], ["Mn", "4a", 0.2537, 0.4986, 0.7485], ["O", "4a", 0.0353, 0.7253, 0.7469], ["O", "4a", 0.0399, 0.2665, 0.7481], ["O", "4a", 0.2675, 0.4791, 0.9802], ["O", "4a", 0.2694, 0.5175, 0.5181]], "relaxed_in": "r²SCAN+U (U = 2.3 eV on Co and 1.7 eV on Mn)", "starting_structure": "a calculated one from the Open Quantum Materials Database"}, "ground_state": {"method": "r²SCAN+U", "program": "dft", "energy_above_hull_meV_per_atom": 32}, "notes_on_the_results": {"notes": ["By their coarse meshes of k-points, the list's energies can be several meV off.", "The crystal's structure is within 0.1 Å of space group P4_122.", "The crystal's relaxation began in space group P4_122 with 28 atoms in the primitive cell, and didn't keep that symmetry.", "The crystal lies 32 meV per atom above another structure of this formula, one from the Materials Project in space group I4_1/amd.", "Spins are parallel out to 2.95 Å, and opposed in all of the Co–Mn2 pairs at 2.99 Å and in all at 3.01 Å.", "This is the lowest state found from 71 collinear starts. The list's distances and energies, per Co or Mn atom, are from rougher runs with fewer k-points, on the structure relaxed from parallel spins. With the two compared states relaxed and with the full k-points, this state lies 31 meV per Co or Mn atom below parallel spins. The list leaves out further states, from −13.6 up.", "The electrons with a U may settle in several states, and this is the lowest that a search found in this cell. The orbitals with a U have less symmetry than the starting structure, and the atoms were free to follow."]}}